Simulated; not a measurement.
{"formula": "CaAg2SiTe4", "space_group": "I-42m", "property": "Bader charges", "method": {"name": "r²SCAN+rVV10, with Bader's analysis of the density", "program": "our DFT code", "known_error": "In our tests on over 100 crystals, our DFT code's and VASP's mean charges of an element differed by 0.01 e in the median, and by about 0.3 e at most, in perchlorates, where our DFT code's match a calculation with all the electrons."}, "notes": ["A Bader charge is not an oxidation state: in a salt it's usually smaller, and in an alloy it also counts how the atoms share the space.", "Our own script averages the atoms' charges, and gives any maximum of the density on a bond between two like atoms of a non-metal or metalloid to those atoms.", "The values leave out spin–orbit coupling.", "The remaining notes are on the crystal's structure and ground state.", "r²SCAN+rVV10 puts Cu's and Ag's filled d levels too high, so such a compound's gap is typically 0.6 to 1.1 eV too narrow, and can close."], "values": {"mean_charges_e": {"Ag": 0.12, "Ca": 1.51, "Si": 0.98, "Te": -0.68}, "mean_basin_volumes_Å3": {"Ag": 25.4, "Ca": 17.6, "Si": 15.8, "Te": 43.6}}, "structure": {"cell": {"a": 6.788, "c": 11.22}, "sites": [["Ag", "4d", 0, 0.5, 0.25], ["Ca", "2a", 0, 0, 0], ["Si", "2b", 0, 0, 0.5], ["Te", "8i", 0.2137, 0.2137, 0.3707]], "relaxed_in": "r²SCAN+rVV10", "starting_structure": "a calculated one from the Alexandria database"}, "ground_state": {"method": "r²SCAN+rVV10", "program": "our DFT code", "energy_above_hull_meV_per_atom": 83, "magnetic_order": "none"}, "run_times": {"this_property": ["Our DFT code, r²SCAN+rVV10 single point with Bader charges (8 atoms, 144 k-points): 25 s on 4 vCPUs (AMD EPYC)."]}}